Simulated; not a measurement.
{"formula": "Am3SbO7", "space_group": "P-1", "property": "orbital make-up of the electronic states", "method": {"name": "r²SCAN, with Löwdin's projections of the states", "program": "our DFT code", "known_error": "In our tests on 61 crystals, our DFT code and VASP agreed within 0.05 eV on a centre and 1 point on a share nine times in ten, but another choice of orbitals often changes a share by 10 to 60% of itself, and typically moves a centre by 0.1 eV, or by 0.3 for an early metal's d and 0.7 for a metal's p."}, "notes": ["Our DFT code projects the states on free atoms' orbitals, made orthogonal by Löwdin's method, and our own script averages over energy, so counts and shares are approximate.", "A shell's centre is the mean energy of the middle 80% of its filled states, over all its element's atoms, and its marks are the means around their 10% and 90% points. Its count includes its share of the bonds, so a formally empty shell has one too.", "What a shell has below the lowest energy that is counted, as in the 2s bands of N, O and F, is left out, so its count can be short.", "Energies are from the valence-band top, and states are counted down to −12 eV, or −17 for Sb 5s. A shell may have gaps between its marks, so its centre is a mean and needn't be a level. Weight in a distant band can pull a mark far out, and the centre too.", "In reality the 5f states of Am are much changed by spin–orbit coupling and by correlation, which are left out, so their figures are only a rough guide.", "The shares of the highest filled and the lowest empty state are means over any states that are degenerate with them. Those within 0.3 eV can differ, since a flatter band nearby can outweigh that state.", "The rest of the states lies in shells that aren't named, such as most elements' outer s, or in no orbital, as between the atoms. Most metals' empty p shells aren't projected on, so their neighbours' counts and shares take in part of that weight.", "The d shell of Am is wide enough to take in part of the neighbours' states, so its weight in the filled states can be too high.", "These states are calculated without spin–orbit coupling, which would split Sb 5p.", "The remaining notes are on the crystal's structure and ground state.", "Nearly all the compounds of Am from which the hull is built are copies of like elements' compounds, so a missing competing phase is likelier than usual.", "A partly filled 5f shell has several states in r²SCAN, and a calculation can end in one that is up to 0.1 eV per atom above the lowest, with another gap and another ranking of the magnetic orders. In our tests against measurement, r²SCAN bound trivalent americium too weakly, by about 0.8 eV for each Am atom, and tetravalent by 0.4. So it can make americium divalent where it really isn't.", "The ground state's moments on americium are the spins alone, without the orbital moments that spin–orbit coupling brings. In trivalent americium, the usual kind, the orbital moment cancels the spin, so americium may really have no moment.", "r²SCAN puts the filled 5f levels of americium too high and the empty ones too low, so the real gap may be much wider than r²SCAN's, as it was by 1.5 to 2 eV in our tests of three dioxides.", "r²SCAN can choose the wrong magnetic order, or give one to a crystal that really has none."], "values": {"filled_shells": {"Am 6d": {"electrons_per_atom": 1.1, "centre_eV": -4.97, "lower_mark_eV": -6.6, "upper_mark_eV": -3.3}, "Am 5f": {"electrons_per_atom": 6.3, "centre_eV": -1.09, "lower_mark_eV": -2.9, "upper_mark_eV": -0.4}, "Sb 5s": {"electrons_per_atom": 0.7, "centre_eV": -10.13, "lower_mark_eV": -10.9, "upper_mark_eV": -6.5}, "Sb 5p": {"electrons_per_atom": 1.1, "centre_eV": -6.9, "lower_mark_eV": -8.3, "upper_mark_eV": -5.6}, "O 2p": {"electrons_per_atom": 4.8, "centre_eV": -4.58, "lower_mark_eV": -6.8, "upper_mark_eV": -3.3}}, "shares_within_0.3_eV_of_the_valence_band_top_percent": {"Am 5f": 86, "O 2p": 11, "Am 6d": 1, "the rest": 2}, "shares_within_0.3_eV_of_the_conduction_band_bottom_percent": {"Am 5f": 84, "O 2p": 10, "Am 6d": 3, "Sb 5s": 1, "the rest": 3}, "shares_of_the_highest_filled_state_percent": {"Am 5f": 86, "O 2p": 10, "Am 6d": 1, "Sb 5s": 1, "the rest": 2}, "shares_of_the_lowest_empty_state_percent": {"Am 5f": 86, "O 2p": 6, "Am 6d": 4, "Sb 5s": 1, "Sb 5p": 1, "the rest": 3}, "other_spins_edge_below_the_valence_band_top_eV": 2.93, "other_spins_edge_above_the_conduction_band_bottom_eV": 0.83, "top_and_bottom_have_opposite_spins": false}, "structure": {"cell": {"a": 6.61, "b": 6.504, "c": 7.736, "alpha": 72.75, "beta": 89.95, "gamma": 82.11}, "sites": [["Am", "2i", 0.2488, 0.4871, 0.3797], ["Am", "2i", 0.2599, 0.4725, 0.8802], ["Am", "2i", 0.463, 0.9955, 0.2528], ["Sb", "1a", 0, 0, 0], ["Sb", "1b", 0, 0, 0.5], ["O", "2i", 0.073, 0.6717, 0.6054], ["O", "2i", 0.0763, 0.678, 0.0554], ["O", "2i", 0.0869, 0.9431, 0.2651], ["O", "2i", 0.2797, 0.0649, 0.5148], ["O", "2i", 0.282, 0.0643, 0.954], ["O", "2i", 0.4375, 0.3551, 0.1647], ["O", "2i", 0.453, 0.3646, 0.6565]], "relaxed_in": "r²SCAN", "starting_structure": "a guess, made by putting other elements into another crystal's structure, with its cell estimated from like compounds, by learned potentials and a fit to DFT's volumes"}, "ground_state": {"method": "r²SCAN", "program": "our DFT code", "energy_above_hull_meV_per_atom": 8, "magnetic_order": "ferromagnetic"}, "notes_on_the_results": {"notes": ["The remaining notes are on the crystal's structure and ground state.", "The crystal lies 8 meV per atom above another structure of this formula, one built by analogy with a form of Sm₃SbO₇, in space group Cmcm."]}, "run_times": {"this_property": ["Our DFT code, r²SCAN single point with density of states (22 atoms, 100 k-points, 648-point k-mesh for the density of states, spin-polarised): 2.7 min on 16 vCPUs (AMD EPYC)."]}}